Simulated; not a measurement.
{"film": "amorphous In–Zn oxide (In:Zn = 1:1)", "defect": "two H in an oxygen vacancy", "method": "Plane-wave PAW DFT in VASP 6.6.1, with the potentials In_d, Ga_d_GW, Zn, O and H, at 450 eV, in a periodic amorphous cell of about 72 metal atoms, made self-consistent at the one k-point (¼, ¼, ¼). Each run begins with a rough one in PBEsol, which in a charged cell gives a BRMIX warning, as it starts from neutral atoms. Every run is a single point at a structure that r²SCAN relaxed in our DFT code, in a cell that a learned potential had quenched. A defect's structure is a minimum from a search about one site. It needn't be the lowest there, nor its charge the stable one. The cell has one defect for about 100 O, and a uniform background cancels any charge. Its O are matched to the perfect film's by the least movement, which also names any vacant site, and a distance from the defect is from the nearest of that site and its H. r²SCAN and LAK are meta-GGAs, and HSE06 is a screened hybrid. A quadrupole coupling, as NMR sees it, is C_Q = eQV_zz/h, where V_zz is the largest principal value in size of the electric field gradient at the nucleus, with the atoms at rest and no spin. η is that tensor's asymmetry, from 0 to 1, and near 1 the sign of C_Q means little. Q is 2.85783 for ²H, −25.58 for ¹⁷O, 772 for ¹¹⁵In, 107 for ⁷¹Ga and 122 for ⁶⁷Zn, in mb (Pyykkö, Mol. Phys. 116, 1328, 2018), the last good to 8%. The cores are frozen, so their polarisation is left out. The atoms described are any H, any hydroxyl's O, the nearest metal to any H on metal and, where electrons are trapped, the nearby metal or pair of metals whose spheres gain most s electrons in r²SCAN. Beside an H, those must also match the metals that hold the electrons in our DFT code. If that leaves no O or no metal, the most changed one is added, which is that within 4 Å whose 1s level the defect moves most, up or down. In, Ga and Zn count as bonded to O within 2.65, 2.35 and 2.5 Å, and to H within 2.45, 2.2 and 2.25, and H to O within 1.3.", "film's_making": "The film is modelled by 7 cubic, periodic and stoichiometric cells of 162 atoms, with no surface and no hydrogen of their own. A learned potential cooled each from a melt, at 10 K/ps from 1,900 to 700 K, at no pressure. 5 more of this film's cells were dropped for beginning to crystallise. r²SCAN relaxed the cells to zero pressure, though a cube keeps a shear stress of about 1 GPa, and aged them: it put a vacancy (neutral, and +2) or a proton at each O, or a hydride beside each metal atom, relaxed, undid that and relaxed again, and kept any form that was over 0.04 eV lower with no O–O or metal–metal bond. A wider search can still find lower ones. A sputtered or ALD film isn't made so, and its structure may differ.", "known_errors": "Against PySCF's r²SCAN with all electrons in 11 small molecules, the gradients at In, Ga and Zn were on average 10 to 12% too small with the usual potentials, and 2 to 4% with semicore ones, which free the next s and p shells. With either they were about 4% too small at O, and 3% too large at H. In four cells of amorphous InGaZnO₄, semicore potentials raised In's by 10%, Ga's by 9% and Zn's by 4%. No value here is corrected for that. In five defects' cells with the usual potentials, a cutoff of 600 eV or four k-points moved an element's in r²SCAN by under 1% on average. No larger cell was tried, and no second code has repeated a film.", "lab_check": "Against seven measured couplings of Zn, Ga and O in crystalline oxides and hydroxides, r²SCAN's median miss was 20%, which misses our bar of 15%, LAK's 20% and HSE06's 18%. r²SCAN's were 20 to 26% too small at three Ga, 43% at the one Zn, and up to 17% too large at three O. With semicore potentials, which we tried afterwards, its median miss was 18%. We found none at In or H, or in a film.", "series": "Quadrupole couplings: pairs of H in oxygen vacancies in amorphous In–Zn oxide (In:Zn = 1:1)", "cell": {"name": "cell 4, site 126", "atoms_with_no_defect": "In36 Zn36 O90", "side_Å": 12.76, "film's_density_g/cm³": 6.32}, "charge": "0", "hydrogen_is": "two H on metals", "metals_about_the_vacant_site_in_the_perfect_film": "In4", "atoms_within_4_Å_of_the_defect_or_described_below,_by_their_numbers_in_this_cell,_xyz_in_Å": "the vacant site: 1.53 1.39 0.08; H 161: 0.00 0.00 0.00; H 162: 1.57 1.89 -0.22; In 7: 0.04 1.21 -1.37; In 17: 3.43 2.22 -0.04; In 29: -0.87 -0.80 1.59; In 8: 0.57 2.99 1.49; O 101: -1.42 -1.96 -0.33; O 108: 2.60 2.51 2.02; In 18: 2.15 0.43 2.33; O 112: 0.05 1.09 2.29; O 102: 1.19 -0.56 -2.21; In 10: 0.57 -2.30 -1.01; O 123: -0.98 2.81 0.03; O 93: 3.84 0.36 1.12; O 84: 0.77 2.55 -2.75; O 133: 3.76 1.22 -1.99; O 113: 3.20 4.17 -0.94; O 105: 1.04 -1.36 2.34; O 141: -2.75 0.14 1.01; O 95: -1.91 0.76 -2.18; O 122: 2.52 -1.89 -0.08; O 92: 1.05 4.92 1.03; Zn 51: 2.55 2.18 -3.41; In 34: -3.23 -0.58 -0.88; Zn 38: -2.62 2.07 0.99; In 31: 3.44 -0.98 -1.71; In 14: 1.33 5.58 -0.88; O 115: 0.59 -3.82 0.50", "about_this_form": ["The film doesn't go back once this defect is undone, so its changes include a lasting rearrangement."], "nuclei": [{"nucleus": "²H of atom 161", "is": "an H on metal", "neighbours_(and_how_many_O_each_metal_has)": "In at 1.83 Å (4 O), In at 1.98 Å (5 O); nearest O at 2.44 and 2.54 Å", "C_Q_MHz": {"r²SCAN": 0.065, "LAK": 0.068, "HSE06": 0.067}, "η": {"r²SCAN": 0.13, "LAK": 0.13, "HSE06": 0.13}}, {"nucleus": "²H of atom 162", "is": "an H on metal", "neighbours_(and_how_many_O_each_metal_has)": "In at 1.90 Å (5 O), In at 2.04 Å (4 O), In at 2.27 Å (5 O); nearest O at 2.54 and 2.72 Å", "C_Q_MHz": {"r²SCAN": 0.048, "LAK": 0.05, "HSE06": 0.049}, "η": {"r²SCAN": 0.49, "LAK": 0.5, "HSE06": 0.49}}, {"nucleus": "¹⁷O of atom 141", "is": "the most changed O within 4 Å", "neighbours_(and_how_many_O_each_metal_has)": "Zn at 1.94 Å (4 O), In at 2.08 Å (6 O), In at 2.17 Å (6 O), In at 2.18 Å (5 O)", "from_the_defect_Å": 2.93, "in_the_perfect_film": "Zn at 1.93 Å (4 O), In at 2.13 Å (6 O), In at 2.15 Å (6 O), In at 2.19 Å (6 O)", "moved_from_there_Å": 0.12, "in_the_perfect_film_in_r²SCAN": {"C_Q_MHz": -2.41, "η": 0.71}, "C_Q_MHz": {"r²SCAN": 1.86, "LAK": 1.8, "HSE06": 1.91}, "η": {"r²SCAN": 0.94, "LAK": 0.96, "HSE06": 0.94}}, {"nucleus": "¹¹⁵In of atom 7", "is": "the nearest metal to an H on metal", "neighbours": "O at 2.06, 2.16, 2.27 and 2.36 Å; H at 1.83 and 2.04 Å; nearest metal Zn at 3.38 Å", "from_the_defect_Å": 1.83, "in_the_perfect_film": "O at 2.08, 2.10, 2.16, 2.25, 2.28 and 2.41 Å; nearest metal In at 3.36 Å", "moved_from_there_Å": 0.07, "in_the_perfect_film_in_r²SCAN": {"C_Q_MHz": 244, "η": 0.33}, "C_Q_MHz": {"r²SCAN": -293, "LAK": -293, "HSE06": -307}, "η": {"r²SCAN": 0.58, "LAK": 0.57, "HSE06": 0.56}}, {"nucleus": "¹¹⁵In of atom 17", "is": "the nearest metal to an H on metal", "neighbours": "O at 2.16, 2.20, 2.22, 2.23 and 2.23 Å; H at 1.90 Å; nearest metal In at 3.19 Å", "from_the_defect_Å": 1.9, "in_the_perfect_film": "O at 2.09, 2.14, 2.20, 2.25, 2.26 and 2.32 Å; nearest metal In at 3.11 Å", "moved_from_there_Å": 0.07, "in_the_perfect_film_in_r²SCAN": {"C_Q_MHz": -127, "η": 0.27}, "C_Q_MHz": {"r²SCAN": 102, "LAK": 101, "HSE06": 108}, "η": {"r²SCAN": 0.44, "LAK": 0.43, "HSE06": 0.38}}], "other_atoms_within_4_Å": {"columns": "the atom (and its neighbours), its distance from the defect in Å, C_Q in MHz in the perfect film in r²SCAN, the same here in r²SCAN, LAK and HSE06, and η here in r²SCAN", "rows": ["In 29 (5 O and 1 H, was 6 O) 1.98 -165 -176 -174 -188 0.87", "In 8 (5 O and 1 H, was 6 O) 2.27 -193 196 197 204 0.86", "O 101 (In3Zn, was In4) 2.44 1.13 2.59 2.44 2.72 0.84", "O 108 (In3Zn) 2.48 2.06 1.63 1.64 1.63 0.46", "In 18 (5 O, was 6 O) 2.53 -239 -214 -211 -226 0.84", "O 112 (In4) 2.54 2.55 2.17 2.05 2.33 0.92", "O 102 (In4) 2.57 1.41 1.46 1.32 1.58 0.42", "In 10 (5 O) 2.57 359 236 234 248 0.41", "O 123 (In3Zn) 2.72 -1.42 1.53 -1.43 1.72 1.00", "O 93 (In3, was In4) 2.74 2.97 4.84 4.53 5.11 0.32", "O 84 (In2Zn) 2.74 4.87 5.37 4.95 5.66 0.25", "O 133 (In3Zn) 2.89 1.64 1.37 1.31 1.40 0.59", "O 113 (In2Zn2) 2.90 -1.64 -1.71 -1.61 -1.85 0.33", "O 105 (In2Zn2) 2.90 3.08 3.50 3.32 3.65 0.92", "O 95 (In4) 2.99 -1.62 1.70 1.58 1.80 0.75", "O 122 (In3) 3.15 3.05 3.16 2.98 3.32 0.83", "O 92 (In3) 3.32 5.04 5.11 4.77 5.35 0.12", "Zn 51 (4 O) 3.35 14.7 10.8 11.0 11.2 0.81", "In 34 (6 O) 3.39 257 -260 -259 -274 0.47", "Zn 38 (4 O) 3.48 20.6 19.8 20.1 20.3 0.82", "In 31 (6 O, was 5 O) 3.53 178 -183 -181 -193 0.95", "In 14 (5 O) 3.76 -411 -395 -391 -417 0.71", "O 115 (In2Zn2, was InZn2) 3.90 4.20 2.62 2.46 2.71 0.27"]}, "run_times": ["r²SCAN ground state, with core levels and field gradients, in VASP, 2 runs (162 to 163 atoms): 439 to 587 s each on 16 vCPUs (AMD EPYC, Intel Xeon).", "LAK ground state, with core levels and field gradients, in VASP (163 atoms): 825 s on 16 vCPUs (Intel Xeon).", "HSE06 ground state, with core levels and field gradients, in VASP (163 atoms): 3,337 s on 16 vCPUs (Intel Xeon)."]}